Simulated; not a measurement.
{"formula": "SrAg2GeSe2S2", "space_group": "C2", "property": "second-order optical susceptibility", "method": {"name": "r²SCAN perturbation theory to third order, for the electrons at low frequency with the ions held", "program": "The DFT code, with our own scripts for the figures over directions", "known_error": "The error of these figures isn't known, since our tests against measurement counted no such run."}, "notes": ["The response has local fields but no excitons, and keeps r²SCAN's own gap, which is about 0.6 eV on its k-mesh, though a mesh can miss the band edges.", "The remaining notes are on the crystal's structure and ground state.", "r²SCAN puts Cu's and Ag's filled d levels too high, so such a compound's gap is typically 0.6 to 1.1 eV too narrow, and can close."], "caution": "Some of these results are doubtful; see the notes after them.", "structure": {"cell": {"a": 10.481, "b": 6.945, "c": 7.131, "beta": 131.74}, "sites": [["Ag", "4c", 0.1929, 0, 0.6766], ["Sr", "2a", 0, 1.0054, 0], ["Ge", "2b", 0, 0.4947, 0.5], ["Se", "4c", 0.1655, 0.6952, 0.8589], ["S", "4c", 0.1682, 0.3133, 0.4857]], "relaxed_in": "r²SCAN", "starting_structure": "a calculated one from the Open Quantum Materials Database"}, "values": {"powder_d_pm_per_V": null, "largest_d_with_pump_and_harmonic_polarised_alike_pm_per_V": null}, "ground_state": {"method": "r²SCAN", "program": "dft", "energy_above_hull_meV_per_atom": 7, "magnetic_order": "none"}, "notes_on_the_results": {"notes": ["This run failed a check, so its figures are only in these notes, as calculated, and aren't given as values. In r²SCAN the least direct gap is only 0.67 eV, under our limit of 0.7 eV, below which a response of third order depends strongly on the gap, and may not be converged.", "d = χ⁽²⁾/2 in pm/V, with x along a, y along b and z normal to both: d₂₃ = +13.6, d₁₆ = −12.2, d₂₂ = −4.70, d₁₄ = −1.87, and symmetry gives the rest.", "Kurtz and Perry's root mean square over orientations, as for a powder, is 11.2 pm/V. With the pump and its harmonic polarised alike, d reaches 15.2 pm/V, at θ = 87° from z and φ = 38° from x.", "The electrons' refractive index at low frequency is 2.405 for light polarised at θ = 57° from z and φ = 0° from x; 2.597 at θ = 33° from z and φ = 180° from x; 2.691 along b (x lies along a, and z is normal to a and b). Miller's ratio, the powder's d over the cube of the mean susceptibility of 5.59, is 0.064 pm/V."]}, "run_times": {"this_property": ["r²SCAN DFPT Raman tensors and χ⁽²⁾ with their ground state (8 atoms, 4×4×4 k-mesh, 900-point k-mesh for the density and further k-points of its own for the field's response): 24 min on 16 vCPUs (AMD EPYC)."]}}